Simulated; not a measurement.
{"material": "amorphous Ga₀.₆Ta₀.₄O₁.₁₆N₀.₅ on GaN", "family": "amorphous insulators on GaN and silicon carbide", "design": {"channel": "GaN", "host": "Ga", "guest": "Ta", "share": 0.4, "nitrogen": 0.3}, "what": "one cell of amorphous Ga₀.₆Ta₀.₄O₁.₁₆N₀.₅", "formula": "Ga26Ta17N21O50", "method": "Quenched from the melt with the learned potential PET-MAD, which also gave the vibrations, and relaxed with its cell in r²SCAN (our DFT code). The gap with vibrations is from one snapshot, so its difference from the gap at rest is noisy. A gap is at Γ. It passes over one filled level for every 20 anions, and up to as many empty ones that are spread over fewer than ten atoms. The optical permittivity is from r²SCAN in VASP.", "check_against_measurements": {"summary": "Barriers for holes were compared with 18 photoemission values from three groups, mostly of simple oxides on GaN. A change of insulator within one group's values was 0.63 eV off, against 1.03 eV for predicting no change, but among the metal oxides alone it was hardly better than predicting no change. Barriers for electrons failed the same check (1.6 eV off, no better than no change), and oxynitrides, the interface's own dipole and the other properties are unchecked.", "properties": {"barrier for holes": {"bar": "missed, with an error in a change of 0.63 eV, where 0.5 was allowed and predicting no change gives 1.03", "least_change_taken_as_resolved": "0.65 eV"}}, "failed": {"barrier for electrons": "an error in a change of 1.63 eV, against a bar of 0.50 and 1.60 for predicting no change"}}, "known_limit": "Against 12 measured cases on GaN and SiC, ten of this method's conduction edges were within about 0.8 eV, as often high as low. MgO's was about 3 eV too low, and that of an oxide of Al and Ti 1.5 eV too high. So a change in the barrier for electrons between insulators was no better than predicting none.", "caveats": ["By our own rule, a cell is partly crystallised if its cations' strongest Bragg peak is over half a perfect crystal's. Glassy ones have 0.15 to 0.4 of it, and some lie between.", "The hybrid's gaps of these glasses can miss those of real films by about 2 eV either way. Silica's is 9.9 eV against a measured 8.9 (Afanas'ev and Stesmans, 2000), and MgO's barriers on GaN are 2.3 eV for holes and 0.1 for electrons, against a measured 1.2 and 2.8 (Supardan and colleagues, 2019)."], "quench_ps": 14.7, "partly_crystallised": false, "density_g_cm3": 6.449, "optical_permittivity_zz": 4.336, "gap_ev": {"r2scan": 3.166, "hse06": 4.097, "dielectric_dependent_pbe0": 4.671, "dielectric_dependent_pbe0_with_vibrations": 4.474}, "cations": {"Ga": {"anions_around": 4.115, "median_bond_angstrom": 1.893}, "Ta": {"anions_around": 5.235, "median_bond_angstrom": 1.943}}, "largest_force_left_ev_angstrom": 0.029, "structure_from_learned_potential": {"lattice_angstrom": [[11.605, 0.0, 0.0], [0.0, 11.605, 0.0], [0.0, 0.0, 11.605]], "sites_fractional": [["O", 0.506, 0.4632, 0.4479], ["Ga", 0.6953, 0.4553, 0.0923], ["N", 0.125, 0.8618, 0.6164], ["O", 0.8636, 0.7475, 0.0159], ["Ga", 0.902, 0.2697, 0.9988], ["O", 0.5803, 0.2397, 0.7971], ["Ta", 0.7975, 0.7352, 0.1621], ["Ta", 0.5502, 0.8295, 0.2789], ["Ta", 0.7978, 0.7826, 0.859], ["O", 0.9733, 0.552, 0.8971], ["O", 0.2403, 0.3188, 0.1937], ["Ga", 0.084, 0.6713, 0.8582], ["O", 0.5991, 0.2373, 0.5173], ["Ta", 0.2845, 0.0513, 0.8528], ["O", 0.019, 0.9691, 0.4026], ["Ta", 0.2722, 0.5028, 0.7314], ["Ga", 0.0505, 0.512, 0.0326], ["Ga", 0.2995, 0.1336, 0.409], ["N", 0.2005, 0.4088, 0.5954], ["Ta", 0.6097, 0.0971, 0.4239], ["N", 0.9766, 0.7833, 0.8013], ["N", 0.76, 0.6385, 0.7891], ["O", 0.501, 0.3208, 0.004], ["O", 0.616, 0.6907, 0.57], ["O", 0.3455, 0.2846, 0.4011], ["Ta", 0.7486, 0.7093, 0.4706], ["O", 0.4325, 0.0597, 0.4513], ["N", 0.3944, 0.324, 0.6364], ["Ta", 0.1458, 0.597, 0.3246], ["N", 0.8919, 0.7689, 0.5272], ["O", 0.4133, 0.5042, 0.8167], ["Ta", 0.3549, 0.4191, 0.4884], ["O", 0.7784, 0.8838, 0.7353], ["N", 0.2011, 0.6534, 0.7421], ["O", 0.7659, 0.1408, 0.7023], ["N", 0.7502, 0.5571, 0.4005], ["N", 0.6208, 0.9906, 0.542], ["Ga", 0.6265, 0.4693, 0.3534], ["Ta", 0.8836, 0.0015, 0.0814], ["O", 0.606, 0.4636, 0.6732], ["O", 0.0253, 0.9778, 0.1546], ["Ga", 0.2565, 0.7992, 0.6906], ["Ga", 0.8746, 0.524, 0.7754], ["O", 0.2645, 0.5093, 0.3803], ["Ga", 0.2416, 0.2465, 0.6389], ["Ga", 0.9821, 0.8036, 0.3943], ["Ta", 0.0807, 0.0066, 0.5582], ["N", 0.9037, 0.711, 0.2854], ["O", 0.5527, 0.9577, 0.7538], ["O", 0.6019, 0.5442, 0.9887], ["N", 0.6247, 0.7166, 0.1808], ["Ga", 0.5778, 0.6973, 0.0286], ["O", 0.7496, 0.3388, 0.9913], ["O", 0.3703, 0.5764, 0.5867], ["Ga", 0.9983, 0.7356, 0.6439], ["Ga", 0.087, 0.3437, 0.1968], ["O", 0.8483, 0.3717, 0.2726], ["O", 0.4632, 0.7466, 0.3826], ["N", 0.0159, 0.5159, 0.4197], ["Ga", 0.0444, 0.4457, 0.5634], ["Ga", 0.1279, 0.2757, 0.9052], ["N", 0.0425, 0.347, 0.0389], ["Ga", 0.4787, 0.3177, 0.1659], ["Ga", 0.4656, 0.4651, 0.9531], ["N", 0.1584, 0.6351, 0.9961], ["O", 0.2285, 0.0802, 0.2717], ["O", 0.8874, 0.9698, 0.9225], ["O", 0.0175, 0.2135, 0.2852], ["O", 0.6302, 0.103, 0.0254], ["O", 0.3843, 0.8346, 0.5929], ["Ta", 0.5549, 0.3143, 0.6573], ["N", 0.1956, 0.1218, 0.5351], ["Ga", 0.6194, 0.6123, 0.7177], ["Ga", 0.4534, 0.9833, 0.6013], ["N", 0.0507, 0.5157, 0.2006], ["O", 0.3253, 0.8743, 0.819], ["O", 0.5035, 0.7124, 0.762], ["O", 0.418, 0.0099, 0.9631], ["O", 0.2112, 0.1941, 0.7852], ["Ga", 0.8529, 0.2149, 0.2647], ["O", 0.5836, 0.0047, 0.2741], ["Ga", 0.9993, 0.9478, 0.8069], ["Ga", 0.6288, 0.2408, 0.9456], ["O", 0.3612, 0.0645, 0.7064], ["Ga", 0.0718, 0.0629, 0.2783], ["N", 0.4316, 0.165, 0.172], ["Ga", 0.6964, 0.0031, 0.6831], ["O", 0.2342, 0.1599, 0.9893], ["O", 0.9776, 0.5661, 0.6566], ["N", 0.8561, 0.1576, 0.1117], ["O", 0.8224, 0.3785, 0.7499], ["Ta", 0.5062, 0.038, 0.1065], ["O", 0.4508, 0.8858, 0.1601], ["O", 0.6941, 0.8219, 0.3713], ["Ta", 0.2996, 0.6476, 0.069], ["O", 0.2545, 0.679, 0.2179], ["O", 0.4209, 0.7319, 0.9911], ["O", 0.7546, 0.1429, 0.3636], ["N", 0.9744, 0.2175, 0.8604], ["Ta", 0.4929, 0.8439, 0.8514], ["O", 0.9831, 0.2992, 0.5962], ["N", 0.6008, 0.4016, 0.2148], ["Ga", 0.271, 0.1761, 0.1421], ["O", 0.7833, 0.9062, 0.1645], ["O", 0.3696, 0.5035, 0.0753], ["Ga", 0.4515, 0.7011, 0.5356], ["O", 0.1248, 0.7377, 0.3996], ["O", 0.1902, 0.4164, 0.8402], ["N", 0.6392, 0.8159, 0.9345], ["Ta", 0.8958, 0.2381, 0.7188], ["O", 0.1414, 0.9834, 0.8617], ["O", 0.8044, 0.5597, 0.144], ["Ta", 0.8984, 0.5224, 0.3047], ["O", 0.9803, 0.0514, 0.6785]]}, "structure_after_r2scan": {"lattice_angstrom": [[11.436, -0.273, 0.145], [-0.273, 11.351, 0.071], [0.145, 0.071, 11.876]], "sites_fractional": [["O", 0.5011, 0.4903, 0.4393], ["Ga", 0.6837, 0.4535, 0.0932], ["N", 0.1227, 0.8632, 0.618], ["O", 0.8564, 0.7411, 0.0118], ["Ga", 0.8991, 0.2718, 0.0006], ["O", 0.574, 0.2502, 0.8], ["Ta", 0.8051, 0.7228, 0.1619], ["Ta", 0.5606, 0.829, 0.2789], ["Ta", 0.7893, 0.7783, 0.8602], ["O", 0.9683, 0.5397, 0.897], ["O", 0.2661, 0.311, 0.1775], ["Ga", 0.0779, 0.6692, 0.8572], ["O", 0.6107, 0.2385, 0.5099], ["Ta", 0.283, 0.0499, 0.8562], ["O", 0.0155, 0.9683, 0.4054], ["Ta", 0.2831, 0.5069, 0.7306], ["Ga", 0.041, 0.5155, 0.039], ["Ga", 0.3024, 0.1352, 0.4076], ["N", 0.2059, 0.4093, 0.6068], ["Ta", 0.6171, 0.094, 0.4243], ["N", 0.9701, 0.7789, 0.7994], ["N", 0.7419, 0.6312, 0.7951], ["O", 0.4866, 0.3224, 0.0046], ["O", 0.6126, 0.6917, 0.5772], ["O", 0.3468, 0.292, 0.3941], ["Ta", 0.7418, 0.7061, 0.4747], ["O", 0.4351, 0.066, 0.4518], ["N", 0.407, 0.3238, 0.6266], ["Ta", 0.1493, 0.6019, 0.328], ["N", 0.8917, 0.7634, 0.5237], ["O", 0.4453, 0.5103, 0.802], ["Ta", 0.3578, 0.4221, 0.4894], ["O", 0.7789, 0.8835, 0.7373], ["N", 0.2047, 0.6517, 0.7492], ["O", 0.7563, 0.1452, 0.6938], ["N", 0.7474, 0.5612, 0.3922], ["N", 0.6183, 0.9836, 0.5418], ["Ga", 0.618, 0.4767, 0.3386], ["Ta", 0.8891, 0.9996, 0.0801], ["O", 0.621, 0.4629, 0.6495], ["O", 0.0302, 0.98, 0.1537], ["Ga", 0.2538, 0.8023, 0.6907], ["Ga", 0.8626, 0.5229, 0.7804], ["O", 0.2598, 0.5152, 0.3935], ["Ga", 0.2589, 0.2337, 0.6461], ["Ga", 0.9842, 0.7975, 0.3912], ["Ta", 0.0746, 0.0064, 0.5578], ["N", 0.9249, 0.7066, 0.272], ["O", 0.5513, 0.9749, 0.7572], ["O", 0.5944, 0.5484, 0.9959], ["N", 0.6288, 0.7071, 0.1843], ["Ga", 0.5746, 0.7045, 0.0365], ["O", 0.7467, 0.3427, 0.9938], ["O", 0.3767, 0.5797, 0.593], ["Ga", 0.9896, 0.7365, 0.6441], ["Ga", 0.107, 0.3441, 0.1899], ["O", 0.8378, 0.3641, 0.2853], ["O", 0.4657, 0.7522, 0.3857], ["N", 0.0136, 0.5145, 0.4262], ["Ga", 0.0494, 0.4502, 0.5698], ["Ga", 0.1294, 0.2794, 0.9066], ["N", 0.0496, 0.3467, 0.0404], ["Ga", 0.4415, 0.3252, 0.1659], ["Ga", 0.4582, 0.4672, 0.9474], ["N", 0.1409, 0.6528, 0.0009], ["O", 0.2293, 0.0748, 0.277], ["O", 0.8868, 0.97, 0.925], ["O", 0.0286, 0.2156, 0.2804], ["O", 0.6341, 0.1047, 0.0167], ["O", 0.3809, 0.8396, 0.5911], ["Ta", 0.5697, 0.3091, 0.6527], ["N", 0.1962, 0.1225, 0.5349], ["Ga", 0.5924, 0.5988, 0.7296], ["Ga", 0.4507, 0.9917, 0.6012], ["N", 0.0584, 0.5071, 0.2072], ["O", 0.3236, 0.8788, 0.8162], ["O", 0.5018, 0.7289, 0.7608], ["O", 0.4163, 0.0045, 0.9656], ["O", 0.2147, 0.1957, 0.793], ["Ga", 0.8603, 0.2101, 0.2647], ["O", 0.5885, 0.0056, 0.2746], ["Ga", 0.9925, 0.9478, 0.806], ["Ga", 0.6179, 0.2477, 0.9453], ["O", 0.3564, 0.0751, 0.7025], ["Ga", 0.07, 0.0594, 0.2807], ["N", 0.4348, 0.155, 0.1682], ["Ga", 0.6955, 0.997, 0.6785], ["O", 0.2306, 0.1486, 0.9924], ["O", 0.9743, 0.5658, 0.6617], ["N", 0.8575, 0.1558, 0.1152], ["O", 0.8135, 0.3722, 0.7514], ["Ta", 0.5113, 0.0332, 0.1028], ["O", 0.4626, 0.8731, 0.1576], ["O", 0.7047, 0.8181, 0.3688], ["Ta", 0.289, 0.6553, 0.0632], ["O", 0.2611, 0.6757, 0.2151], ["O", 0.4182, 0.7368, 0.987], ["O", 0.7717, 0.1273, 0.371], ["N", 0.9713, 0.2239, 0.8628], ["Ta", 0.4922, 0.8546, 0.8546], ["O", 0.9836, 0.2989, 0.5999], ["N", 0.5805, 0.4002, 0.211], ["Ga", 0.2745, 0.1523, 0.1381], ["O", 0.7871, 0.899, 0.1641], ["O", 0.346, 0.5061, 0.0535], ["Ga", 0.4554, 0.7107, 0.536], ["O", 0.1334, 0.7453, 0.3996], ["O", 0.2157, 0.4185, 0.8507], ["N", 0.6374, 0.8239, 0.9368], ["Ta", 0.8945, 0.2371, 0.7215], ["O", 0.1368, 0.9783, 0.8622], ["O", 0.8089, 0.5481, 0.1446], ["Ta", 0.9013, 0.5154, 0.3114], ["O", 0.9776, 0.0531, 0.6813]]}, "run_times": ["r²SCAN and HSE06 on the channel's crystal in our DFT code (4 atoms): 11 s on 16 vCPUs (Intel Xeon).", "melt, quench and vibrations of the glass with PET-MAD, 6 runs (114 atoms): 1,334 to 2,526 s each on 4 vCPUs (AMD EPYC, Intel Xeon).", "r²SCAN relaxation of the glass in our DFT code, 6 runs (114 atoms): 153 to 945 s each on 16 vCPUs (Intel Xeon).", "levels of the glass in our DFT code, once with HSE06 and twice with dielectric-dependent PBE0, 6 runs (114 atoms): 460 to 992 s each on 16 vCPUs (Intel Xeon).", "melt and quench of the insulator on the channel with PET-MAD, 10 runs (295 atoms): 1,318 to 2,660 s each on 16 vCPUs (AMD EPYC).", "r²SCAN relaxation of the stack in our DFT code, 10 runs (385 atoms): 457 to 805 s each on 16 vCPUs (Intel Xeon)."]}